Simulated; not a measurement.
{"formula": "Y2Pd3ZnAl4", "space_group": "P-4m2", "property": "orbital make-up of the electronic states", "method": {"name": "r²SCAN, with Löwdin's projections of the states", "program": "our DFT code", "known_error": "In our tests on 61 crystals, our DFT code and VASP agreed within 0.05 eV on a centre and 1 point on a share nine times in ten, but another choice of orbitals often changes a share by 10 to 60% of itself, and typically moves a centre by 0.1 eV, or by 0.3 for an early metal's d and 0.7 for a metal's p."}, "notes": ["Our DFT code projects the states on free atoms' orbitals, made orthogonal by Löwdin's method, and our own script averages over energy, so counts and shares are approximate.", "A shell's centre is the mean energy of the middle 80% of its filled states, over all its element's atoms, and its marks are the means around their 10% and 90% points. Its count includes its share of the bonds, so a formally empty shell has one too.", "In our tests against measurement (in arXiv:1505.05245 and arXiv:2007.11150), r²SCAN put the d states of Zn and Cd 1.6 to 3.2 eV too high.", "Energies are from the Fermi level, and states are counted down to −12 eV, or −17 for Y 4d, Zn 3d and Al 3p. A shell may have gaps between its marks, so its centre is a mean and needn't be a level. Weight in a distant band can pull a mark far out, and the centre too.", "Densities of states are of both spins, and are converged to about 5%, except beside narrow peaks and in dips. Those at the Fermi level are averaged over about 0.1 eV, so beside a steep edge they take in its tail.", "The rest of the states lies in shells that aren't named, such as most elements' outer s, or in no orbital, as between the atoms. Most metals' empty p shells aren't projected on, so their neighbours' counts and shares take in part of that weight.", "The d shell of Y is wide enough to take in part of the neighbours' states, so its weight in the filled states and at the Fermi level can be too high."], "structure": {"cell": {"a": 4.179, "c": 10.547}, "sites": [["Y", "2g", 0, 0.5, 0.249], ["Pd", "1a", 0, 0, 0], ["Pd", "2g", 0, 0.5, 0.633], ["Zn", "1b", 0.5, 0.5, 0], ["Al", "1c", 0.5, 0.5, 0.5], ["Al", "1d", 0, 0, 0.5], ["Al", "2g", 0, 0.5, 0.8656]], "relaxed_in": "r²SCAN", "starting_structure": "a calculated one from the Alexandria database"}, "values": {"filled_shells": {"Y 4d": {"electrons_per_atom": 2.0, "centre_eV": -2.13, "lower_mark_eV": -5.8, "upper_mark_eV": -0.2}, "Pd 4d": {"electrons_per_atom": 9.3, "centre_eV": -3.77, "lower_mark_eV": -5.0, "upper_mark_eV": -2.4}, "Zn 3d": {"electrons_per_atom": 9.9, "centre_eV": -7.54, "lower_mark_eV": -7.7, "upper_mark_eV": -7.2}, "Al 3p": {"electrons_per_atom": 2.4, "centre_eV": -2.8, "lower_mark_eV": -6.3, "upper_mark_eV": -0.4}}, "states_at_the_fermi_level_per_eV_per_atom": 0.62, "mean_states_per_eV_per_atom_in_ranges_from_the_fermi_level": {"−1.5 to 0 eV": 0.52, "−0.3 to 0 eV": 0.61, "0 to 0.3 eV": 0.52, "0 to 1.5 eV": 0.4}, "shares_at_the_fermi_level_percent": {"Al 3p": 43, "Y 4d": 34, "Pd 4d": 12, "the rest": 11}, "states_at_the_fermi_level_per_eV_per_atom_of_its_element": {"Y 4d": 1.05, "Pd 4d": 0.25, "Zn 3d": 0.017, "Al 3p": 0.66}}, "ground_state": {"method": "r²SCAN", "program": "our DFT code", "energy_above_hull_meV_per_atom": 58, "magnetic_order": "none"}, "notes_on_the_results": {"notes": ["Within 1.5 eV of the Fermi level the density of states, per eV and atom and averaged over about 0.1 eV, is highest (0.62) at the Fermi level. Within 1.5 eV of the Fermi level it is lowest (0.30) at the upper end of that range."]}, "run_times": {"this_property": ["Our DFT code, r²SCAN single point with density of states (10 atoms, 324 k-points, 1,792-point k-mesh for the density of states): 26 s on 16 vCPUs (AMD EPYC)."]}}